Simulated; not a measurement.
{"formula": "Ba2Au2In3", "space_group": "C2/m", "property": "relaxed structure and formation energy", "method": {"name": "r²SCAN", "program": "dft", "known_error": "On alloys and other crystals with few anions or none in our tests, it missed measured formation enthalpies by 0.05 eV per atom and volumes by 1.5% on average. Its competing phases and elements may have used any of our builds. Put on one zero, their energies agreed within 0.13 meV per atom in nine of ten, but about one magnetic run in fifty ended in another state."}, "notes": ["A learned potential took the relaxation's first steps, and DFT finished it. No distortion of lower symmetry was looked for, except any that an order of spins or orbitals brings, so the crystal may be unstable against one.", "The values with spin–orbit coupling rest on a further run, with no atom moved. All the others leave it out.", "The hull is built from a list of measured and predicted phases of these elements, in the same method. Most of those were relaxed by a learned potential and then loosely by DFT, which in a few left the potential's cell as it was.", "In our tests the cohesive energies of 22 transition metals missed by 0.4 eV per atom on average, and a compound carries its elements' errors in proportion.", "The states at the Fermi level are averaged over about 0.1 eV.", "A label such as In1 counts that element's sites, in the structure's order.", "The formation energy is relative to bcc Ba, fcc Au and tetragonal In.", "Our list of phases has no other structure of this formula, so none was compared."], "values": {"formation_energy_eV_per_atom": -0.603, "energy_above_hull_meV_per_atom": 90, "cohesive_energy_eV_per_atom": 3.19, "band_gap_eV": 0.0, "states_at_fermi_level_per_eV_per_atom": 0.57, "unenhanced_sommerfeld_coefficient_mJ_per_K2_per_mol_of_atoms": 1.34, "density_g_per_cm3": 8.3, "volume_Å3_per_atom": 28.95, "magnetic_order": "none", "formation_energy_with_spin_orbit_eV_per_atom": -0.608, "band_gap_with_spin_orbit_eV": 0.0, "states_at_fermi_level_with_spin_orbit_per_eV_per_atom": 0.56, "dimensions_of_bonding": 3, "is_polar": false, "nearest_neighbours_Å": {"Au–In": 2.82, "Ba–Au": 3.48}, "neighbours": {"Ba": "4 Au (2 at 3.48, 1 at 3.50 and 1 at 3.55 Å), 8 In at 3.68 to 3.92 Å and 3 Ba (1 at 4.07 and 2 at 4.12 Å)", "Au": "5 In (1 at 2.82, 2 at 2.91 and 2 at 2.98 Å), 4 Ba (2 at 3.48, 1 at 3.50 and 1 at 3.55 Å) and 1 Au at 3.57 Å", "In1": "4 Au at 2.91 Å, 2 In at 3.13 Å and 6 Ba (4 at 3.81 and 2 at 3.91 Å) [icosahedron]", "In2": "3 Au (1 at 2.82 and 2 at 2.98 Å), 3 In (1 at 3.13 and 2 at 3.28 Å) and 5 Ba (2 at 3.68, 2 at 3.70 and 1 at 3.92 Å)"}, "lowest_mixture_of_other_formulas": [{"formula": "BaAuIn3", "space_group": "I4mm", "share_of_atoms": 0.357, "formation_energy_eV_per_atom": -0.616, "structure_is_by_analogy": true}, {"formula": "BaAu2", "space_group": "P6/mmm", "share_of_atoms": 0.321, "formation_energy_eV_per_atom": -0.816, "structure_is_from": "the Materials Project"}, {"formula": "BaIn2", "space_group": "Imma", "share_of_atoms": 0.321, "formation_energy_eV_per_atom": -0.655, "structure_is_from": "the Materials Project"}], "energy_above_that_mixture_meV_per_atom": 90}, "structure": {"cell": {"a": 12.214, "b": 4.59, "c": 8.323, "beta": 119.69}, "sites": [["Ba", "4i", 0.3672, 0, 0.2268], ["Au", "4i", 0.3525, 0, 0.7902], ["In", "2a", 0, 0, 0], ["In", "4i", 0.1403, 0, 0.4329]], "relaxed_in": "r²SCAN", "before_relaxation": {"source": "a calculated one from the Alexandria database", "space_group": "C2/m", "cell": {"a": 12.234, "b": 4.635, "c": 8.382, "beta": 118.82}, "sites": [["Ba", "4i", 0.3664, 0, 0.2246], ["Au", "4i", 0.3518, 0, 0.7886], ["In", "2a", 0, 0, 0], ["In", "4i", 0.1371, 0, 0.4346]]}}, "notes_on_the_results": {"notes": ["No moments survive from a start with parallel spins."]}, "run_times": {"relaxation_and_ground_state": ["The learned potential PET-MAD, first guess at the structure, which DFT may not use (7 atoms): 13 s on 4 vCPUs (AMD EPYC).", "r²SCAN single point, 3 runs (7 atoms): from 16 s (192 k-points, light settings) to 27 s (192 k-points, spin-polarised, light settings) on 4 vCPUs (AMD EPYC), summing to 65 s.", "r²SCAN single point (7 atoms, 450 k-points): 11 s on 16 vCPUs (AMD EPYC).", "r²SCAN relaxation (7 atoms, 192 k-points, 6 steps): 13 s on 16 vCPUs (AMD EPYC).", "r²SCAN single point with band energies (7 atoms, 240 k-points, bands at 324 k-points): 12 s on 16 vCPUs (AMD EPYC).", "r²SCAN single point with density of states (7 atoms, 108 k-points, 864-point k-mesh for the density of states): 10 s on 16 vCPUs (AMD EPYC).", "r²SCAN+SOC single point with density of states (7 atoms, 108 k-points, 864-point k-mesh for the density of states): 40 s on 16 vCPUs (AMD EPYC).", "Together these used 28 vCPU-minutes."]}}